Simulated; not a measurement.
{"material": "amorphous P₀.₇Si₀.₃O₂.₃₅ on 4H-SiC", "family": "amorphous insulators on GaN and silicon carbide", "design": {"channel": "4H-SiC", "host": "P", "guest": "Si", "share": 0.3, "nitrogen": 0}, "what": "one cell of amorphous P₀.₇Si₀.₃O₂.₃₅", "formula": "O80P24Si10", "method": "Quenched from the melt with the learned potential PET-MAD, which also gave the vibrations, and relaxed with its cell in r²SCAN (our DFT code). The gap with vibrations is from one snapshot, so its difference from the gap at rest is noisy. A gap is at Γ. It passes over one filled level for every 20 anions, and up to as many empty ones that are spread over fewer than ten atoms. The optical permittivity is from r²SCAN in VASP.", "check_against_measurements": {"summary": "Barriers for holes were compared with 18 photoemission values from three groups, mostly of simple oxides on GaN. A change of insulator within one group's values was 0.63 eV off, against 1.03 eV for predicting no change, but among the metal oxides alone it was hardly better than predicting no change. Barriers for electrons failed the same check (1.6 eV off, no better than no change), and oxynitrides, the interface's own dipole and the other properties are unchecked.", "properties": {"barrier for holes": {"bar": "missed, with an error in a change of 0.63 eV, where 0.5 was allowed and predicting no change gives 1.03", "least_change_taken_as_resolved": "0.65 eV"}}, "failed": {"barrier for electrons": "an error in a change of 1.63 eV, against a bar of 0.50 and 1.60 for predicting no change"}}, "known_limit": "Against 12 measured cases on GaN and SiC, ten of this method's conduction edges were within about 0.8 eV, as often high as low. MgO's was about 3 eV too low, and that of an oxide of Al and Ti 1.5 eV too high. So a change in the barrier for electrons between insulators was no better than predicting none.", "caveats": ["By our own rule, a cell is partly crystallised if its cations' strongest Bragg peak is over half a perfect crystal's. Glassy ones have 0.15 to 0.4 of it, and some lie between.", "The hybrid's gaps of these glasses can miss those of real films by about 2 eV either way. Silica's is 9.9 eV against a measured 8.9 (Afanas'ev and Stesmans, 2000), and MgO's barriers on GaN are 2.3 eV for holes and 0.1 for electrons, against a measured 1.2 and 2.8 (Supardan and colleagues, 2019)."], "quench_ps": 13.8, "partly_crystallised": false, "density_g_cm3": 2.19, "optical_permittivity_zz": 2.144, "gap_ev": {"r2scan": 5.34, "hse06": 6.472, "dielectric_dependent_pbe0": 9.534, "dielectric_dependent_pbe0_with_vibrations": 8.986}, "cations": {"P": {"anions_around": 4.0, "median_bond_angstrom": 1.564}, "Si": {"anions_around": 4.5, "median_bond_angstrom": 1.642}}, "largest_force_left_ev_angstrom": 0.05, "structure_from_learned_potential": {"lattice_angstrom": [[12.507, 0.0, 0.0], [0.0, 12.507, 0.0], [0.0, 0.0, 12.507]], "sites_fractional": [["P", 0.4825, 0.646, 0.6058], ["O", 0.5588, 0.9694, 0.9046], ["O", 0.9765, 0.8696, 0.245], ["O", 0.4893, 0.3969, 0.6807], ["O", 0.5827, 0.4175, 0.4848], ["O", 0.3251, 0.682, 0.8501], ["P", 0.258, 0.4623, 0.2853], ["P", 0.7997, 0.2705, 0.3821], ["O", 0.1198, 0.6575, 0.8574], ["O", 0.8162, 0.6461, 0.9075], ["O", 0.5989, 0.1198, 0.2404], ["O", 0.8952, 0.1844, 0.7817], ["O", 0.4184, 0.2493, 0.995], ["O", 0.4822, 0.7975, 0.8115], ["O", 0.9562, 0.7677, 0.8173], ["O", 0.5509, 0.3303, 0.8707], ["O", 0.4602, 0.752, 0.566], ["O", 0.5893, 0.3436, 0.072], ["O", 0.7428, 0.1058, 0.6009], ["O", 0.4957, 0.1737, 0.4106], ["P", 0.8848, 0.8689, 0.1759], ["P", 0.3092, 0.287, 0.9443], ["O", 0.3026, 0.6869, 0.0623], ["O", 0.9595, 0.7164, 0.563], ["P", 0.5436, 0.2806, 0.9875], ["P", 0.2962, 0.5599, 0.078], ["O", 0.0491, 0.3623, 0.4612], ["O", 0.768, 0.7701, 0.7535], ["O", 0.0303, 0.5561, 0.4907], ["O", 0.7535, 0.3899, 0.3679], ["O", 0.3999, 0.3221, 0.5121], ["O", 0.1912, 0.9928, 0.8549], ["O", 0.6398, 0.7826, 0.0803], ["O", 0.0164, 0.2466, 0.6308], ["Si", 0.2298, 0.6824, 0.9438], ["Si", 0.455, 0.9195, 0.8467], ["O", 0.8622, 0.2314, 0.2934], ["O", 0.2243, 0.3474, 0.2513], ["O", 0.6144, 0.6187, 0.6017], ["P", 0.5887, 0.1981, 0.324], ["P", 0.1188, 0.4682, 0.4728], ["O", 0.4618, 0.6202, 0.7257], ["Si", 0.4134, 0.0964, 0.6736], ["O", 0.3614, 0.4733, 0.3382], ["O", 0.3595, 0.9189, 0.9345], ["O", 0.209, 0.554, 0.9855], ["Si", 0.6396, 0.0687, 0.9057], ["P", 0.6544, 0.0662, 0.6648], ["O", 0.925, 0.4417, 0.6109], ["O", 0.6557, 0.1091, 0.7834], ["P", 0.2751, 0.2262, 0.2481], ["P", 0.7162, 0.6576, 0.5444], ["Si", 0.9459, 0.5733, 0.5917], ["Si", 0.6259, 0.4141, 0.363], ["O", 0.5137, 0.6264, 0.9198], ["P", 0.4489, 0.6796, 0.8405], ["O", 0.3447, 0.3506, 0.8409], ["O", 0.3914, 0.4933, 0.0715], ["Si", 0.958, 0.3333, 0.5508], ["P", 0.3878, 0.2093, 0.4616], ["P", 0.2373, 0.9267, 0.9632], ["O", 0.0988, 0.1641, 0.794], ["P", 0.7266, 0.77, 0.155], ["O", 0.8544, 0.2779, 0.4947], ["O", 0.2012, 0.4622, 0.5552], ["O", 0.0456, 0.8983, 0.5538], ["O", 0.7545, 0.0342, 0.9579], ["O", 0.6047, 0.5265, 0.3013], ["O", 0.2318, 0.5396, 0.1882], ["O", 0.7258, 0.7797, 0.5548], ["O", 0.8095, 0.5961, 0.5894], ["O", 0.3863, 0.2285, 0.2113], ["O", 0.0076, 0.051, 0.6652], ["O", 0.1916, 0.8134, 0.9431], ["O", 0.1559, 0.4962, 0.3564], ["O", 0.8851, 0.9545, 0.0825], ["Si", 0.7575, 0.8565, 0.657], ["O", 0.8695, 0.9148, 0.6388], ["O", 0.1569, 0.7429, 0.4914], ["O", 0.6625, 0.9378, 0.6829], ["O", 0.5413, 0.0812, 0.6202], ["O", 0.8495, 0.758, 0.1158], ["O", 0.2697, 0.1061, 0.7081], ["O", 0.269, 0.1701, 0.8989], ["O", 0.42, 0.9849, 0.7426], ["O", 0.2278, 0.3324, 0.0116], ["O", 0.3677, 0.1278, 0.5499], ["O", 0.4365, 0.5459, 0.548], ["O", 0.2922, 0.2113, 0.3894], ["O", 0.5688, 0.3189, 0.2969], ["O", 0.211, 0.9828, 0.0603], ["O", 0.9491, 0.9985, 0.896], ["P", 0.0465, 0.6922, 0.7711], ["P", 0.2087, 0.1073, 0.8113], ["O", 0.7641, 0.8729, 0.2253], ["O", 0.5945, 0.1661, 0.9754], ["O", 0.7185, 0.6716, 0.2352], ["O", 0.9187, 0.0379, 0.478], ["P", 0.6312, 0.645, 0.3229], ["O", 0.1053, 0.7631, 0.688], ["P", 0.0696, 0.7741, 0.5599], ["P", 0.953, 0.9824, 0.5729], ["Si", 0.4745, 0.4201, 0.5546], ["P", 0.8579, 0.9659, 0.9591], ["O", 0.1882, 0.1533, 0.2237], ["O", 0.4445, 0.2005, 0.7441], ["O", 0.7139, 0.6313, 0.4241], ["O", 0.9938, 0.5957, 0.7166], ["P", 0.9914, 0.1644, 0.7212], ["O", 0.6892, 0.2067, 0.4055], ["O", 0.5476, 0.7221, 0.3407], ["Si", 0.4586, 0.3216, 0.7797], ["P", 0.8354, 0.7479, 0.8573], ["O", 0.8121, 0.8506, 0.9261]]}, "structure_after_r2scan": {"lattice_angstrom": [[12.021, -0.111, -0.7], [-0.111, 12.21, -0.03], [-0.7, -0.03, 11.947]], "sites_fractional": [["P", 0.4799, 0.6517, 0.6208], ["O", 0.6025, 0.9874, 0.9181], ["O", 0.9255, 0.8012, 0.2657], ["O", 0.462, 0.4005, 0.6551], ["O", 0.5413, 0.4316, 0.4713], ["O", 0.3646, 0.6863, 0.8846], ["P", 0.2374, 0.4555, 0.3091], ["P", 0.7711, 0.2681, 0.3458], ["O", 0.1615, 0.6721, 0.844], ["O", 0.8847, 0.6866, 0.9397], ["O", 0.5557, 0.117, 0.1899], ["O", 0.9137, 0.0733, 0.7695], ["O", 0.4345, 0.2786, 0.0008], ["O", 0.5294, 0.7955, 0.8421], ["O", 0.001, 0.8044, 0.8203], ["O", 0.5532, 0.3551, 0.8612], ["O", 0.4663, 0.7679, 0.6009], ["O", 0.6174, 0.3811, 0.0738], ["O", 0.757, 0.1395, 0.596], ["O", 0.4701, 0.1311, 0.3752], ["P", 0.84, 0.8559, 0.1931], ["P", 0.3149, 0.2934, 0.9355], ["O", 0.342, 0.6779, 0.1008], ["O", 0.9747, 0.6842, 0.5135], ["P", 0.5626, 0.3115, 0.9858], ["P", 0.3017, 0.5569, 0.115], ["O", 0.0706, 0.341, 0.5022], ["O", 0.7973, 0.7864, 0.7636], ["O", 0.0927, 0.5301, 0.5816], ["O", 0.718, 0.3831, 0.3677], ["O", 0.4008, 0.2836, 0.4901], ["O", 0.1993, 0.9835, 0.8692], ["O", 0.5488, 0.8408, 0.0936], ["O", 0.9672, 0.2436, 0.6556], ["Si", 0.2638, 0.6872, 0.9661], ["Si", 0.4941, 0.9216, 0.8585], ["O", 0.8129, 0.2509, 0.239], ["O", 0.1938, 0.3469, 0.2608], ["O", 0.611, 0.6143, 0.6065], ["P", 0.5529, 0.1808, 0.2911], ["P", 0.1484, 0.4455, 0.514], ["O", 0.4802, 0.6155, 0.7482], ["Si", 0.4262, 0.0851, 0.6661], ["O", 0.3497, 0.4548, 0.3783], ["O", 0.3905, 0.9242, 0.9336], ["O", 0.212, 0.5655, 0.0071], ["Si", 0.6738, 0.0993, 0.9159], ["P", 0.6761, 0.0906, 0.6631], ["O", 0.9072, 0.4428, 0.5771], ["O", 0.6831, 0.1363, 0.7869], ["P", 0.2211, 0.2096, 0.2318], ["P", 0.7041, 0.66, 0.5427], ["Si", 0.9516, 0.5713, 0.5919], ["Si", 0.5838, 0.409, 0.3529], ["O", 0.5627, 0.6188, 0.9532], ["P", 0.4904, 0.6759, 0.8685], ["O", 0.3369, 0.351, 0.8227], ["O", 0.3811, 0.4686, 0.128], ["Si", 0.9459, 0.3222, 0.5452], ["P", 0.3726, 0.1726, 0.4404], ["P", 0.2765, 0.9328, 0.9825], ["O", 0.1103, 0.1488, 0.7717], ["P", 0.6508, 0.8034, 0.1551], ["O", 0.8626, 0.2606, 0.4511], ["O", 0.2643, 0.4161, 0.56], ["O", 0.0439, 0.8807, 0.4977], ["O", 0.7989, 0.0792, 0.9796], ["O", 0.5707, 0.5198, 0.2767], ["O", 0.2263, 0.5501, 0.2218], ["O", 0.7083, 0.7861, 0.5553], ["O", 0.8116, 0.6093, 0.5898], ["O", 0.3252, 0.2119, 0.1809], ["O", 0.0206, 0.0554, 0.5968], ["O", 0.2249, 0.8156, 0.98], ["O", 0.1476, 0.4919, 0.3907], ["O", 0.879, 0.9591, 0.1299], ["Si", 0.7715, 0.8651, 0.6546], ["O", 0.8901, 0.8983, 0.6124], ["O", 0.1782, 0.7289, 0.4708], ["O", 0.6943, 0.9619, 0.6841], ["O", 0.554, 0.0954, 0.6121], ["O", 0.7624, 0.7848, 0.0958], ["O", 0.2793, 0.0733, 0.7051], ["O", 0.2909, 0.1648, 0.8968], ["O", 0.4563, 0.9748, 0.7386], ["O", 0.2221, 0.3347, 0.9877], ["O", 0.3612, 0.0885, 0.5337], ["O", 0.4095, 0.5679, 0.5493], ["O", 0.2591, 0.1703, 0.3679], ["O", 0.5222, 0.3051, 0.284], ["O", 0.274, 0.9974, 0.0827], ["O", 0.0109, 0.0397, 0.998], ["P", 0.0676, 0.7123, 0.7658], ["P", 0.2236, 0.0914, 0.8083], ["O", 0.7242, 0.8855, 0.2442], ["O", 0.6166, 0.1962, 0.9768], ["O", 0.6443, 0.6913, 0.2196], ["O", 0.8816, 0.002, 0.4234], ["P", 0.58, 0.6402, 0.3143], ["O", 0.1115, 0.7699, 0.663], ["P", 0.0827, 0.7593, 0.5252], ["P", 0.9491, 0.9628, 0.522], ["Si", 0.4139, 0.4269, 0.5204], ["P", 0.8987, 0.0018, 0.0072], ["O", 0.1103, 0.1629, 0.2017], ["O", 0.4458, 0.1985, 0.7379], ["O", 0.686, 0.6354, 0.4151], ["O", 0.9858, 0.619, 0.7235], ["P", 0.9905, 0.1266, 0.7018], ["O", 0.6709, 0.1859, 0.3721], ["O", 0.4858, 0.6977, 0.3488], ["Si", 0.4513, 0.3279, 0.7608], ["P", 0.8832, 0.7847, 0.8731], ["O", 0.8603, 0.897, 0.9277]]}, "run_times": ["r²SCAN and HSE06 on the channel's crystal in our DFT code (8 atoms): 8 s on 16 vCPUs (Intel Xeon).", "melt, quench and vibrations of the glass with PET-MAD, 6 runs (114 atoms): 2,326 to 2,442 s each on 4 vCPUs (AMD EPYC).", "r²SCAN relaxation of the glass in our DFT code, 5 runs (114 atoms): 423 to 877 s each on 16 vCPUs (AMD EPYC, Intel Xeon).", "levels of the glass in our DFT code, once with HSE06 and twice with dielectric-dependent PBE0, 5 runs (114 atoms): 280 to 1,039 s each on 16 vCPUs (AMD EPYC, Intel Xeon).", "r²SCAN relaxation of the glass in our DFT code, with no result: 3,830 s on 16 vCPUs (AMD EPYC).", "melt and quench of the insulator on the channel with PET-MAD, 10 runs (284 atoms): 1,264 to 2,350 s each on 16 vCPUs (AMD EPYC, Intel Xeon).", "r²SCAN relaxation of the stack in our DFT code, 10 runs (380 atoms): 287 to 740 s each on 16 vCPUs (AMD EPYC, Intel Xeon)."]}